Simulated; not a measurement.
{"formula": "NdTl", "space_group": "Pm-3m", "property": "relaxed structure and formation energy", "method": {"name": "r²SCAN", "program": "our DFT code", "known_error": "On compounds of trivalent lanthanides with 4f in the core in our tests, it missed measured volumes by 1.5% and five formation enthalpies by 0.1 eV per atom on average."}, "notes": ["A learned potential took the relaxation's first steps, and DFT finished it. No distortion of lower symmetry was looked for, except any that an order of spins or orbitals brings, so the crystal may be unstable against one.", "The values with spin–orbit coupling rest on a further run, with no atom moved. All the others leave it out. In our tests on six compounds, our DFT code and VASP differed by 0.01 eV per atom on average in the coupling's effect on the formation energy.", "The hull is built from a list of measured and predicted phases of these elements, in the same method. Most of those were relaxed by a learned potential and then loosely by DFT, which in a few left the potential's cell as it was.", "The states at the Fermi level are averaged over about 0.1 eV.", "The formation energy is relative to double hcp Nd and hcp Tl.", "Nd is calculated as trivalent, with its 4f electrons held in the core, so their moment and levels are left out. Its PAW file is pslibrary's, regenerated with an added f projector that was set by agreement with VASP.", "Holding 4f in the core leaves false steps in formation energy from one lanthanide to the next. The energy above the hull mostly cancels these steps. A frozen 4f shell overstates the lanthanides' contraction. In our r²SCAN tests against measured cells, insulators' volumes were typically 2% too large with Pr or Nd and 1 to 2% too small with Dy to Tm, against 0.5% too large with Y, La or Lu.", "Its values with spin–orbit coupling are our DFT code's without it, plus the changes that VASP finds in r²SCAN, since our DFT code can't add it with our PAW files that hold 4f electrons in the core."], "structure": {"cell": {"a": 3.886}, "sites": [["Nd", "1a", 0, 0, 0], ["Tl", "1b", 0.5, 0.5, 0.5]], "relaxed_in": "r²SCAN", "before_relaxation": {"source": "a measured one from the Crystallography Open Database", "space_group": "Pm-3m", "cell": {"a": 3.848}, "sites": [["Nd", "1a", 0, 0, 0], ["Tl", "1b", 0.5, 0.5, 0.5]]}}, "values": {"formation_energy_eV_per_atom": -0.51, "energy_above_hull_meV_per_atom": 0, "band_gap_eV": 0.0, "states_at_fermi_level_per_eV_per_atom": 0.61, "unenhanced_sommerfeld_coefficient_mJ_per_K2_per_mol_of_atoms": 1.43, "density_g_per_cm3": 9.86, "volume_Å3_per_atom": 29.34, "magnetic_order_without_4f_moments": "none", "formation_energy_with_spin_orbit_eV_per_atom": -0.55, "band_gap_with_spin_orbit_eV": 0.0, "states_at_fermi_level_with_spin_orbit_per_eV_per_atom": 0.61, "dimensions_of_bonding": 3, "is_polar": false, "nearest_neighbours_Å": {"Nd–Tl": 3.37}, "neighbours": {"Nd": "8 Tl at 3.37 Å and 6 Nd at 3.89 Å", "Tl": "8 Nd at 3.37 Å [cube]"}, "shortest_distances_of_other_pairs_Å": {"Tl–Tl": 3.89}, "lowest_mixture_of_other_formulas": [{"formula": "Nd3Tl4", "space_group": "R-3", "share_of_atoms": 0.583, "formation_energy_eV_per_atom": -0.5, "structure_is_from": "Alexandria"}, {"formula": "Nd3Tl2", "space_group": "I4/mcm", "share_of_atoms": 0.417, "formation_energy_eV_per_atom": -0.484, "structure_is_by_analogy": true}], "energy_above_that_mixture_meV_per_atom": -17}, "measured": ["Measured at an unlisted temperature: a = 3.848 Å (Iandelli and Palenzona, Journal of the Less-Common Metals 9, 1, 1965; COD 1523864). The relaxed volume is 3.0% larger.", "Measured: volume 28.49 Å³/atom (diffraction)."], "notes_on_the_results": {"notes": ["Another structure of this formula, one built by analogy with a form of NdGa, in space group Cmcm, is level with the crystal, and its volume is about 6% larger.", "The relaxed crystal is itself among the listed phases, one from the Materials Project, and the Materials Project or the COD lists a sample in its space group.", "No lower state came from starting with parallel or opposed spins."]}, "run_times": {"relaxation_and_ground_state": ["Our DFT code, r²SCAN single point, 9 runs: from 1 s (2 atoms, 1,024 k-points, light settings) to 23 s (4 atoms, 512 k-points, spin-polarised, light settings) on 4 vCPUs (AMD EPYC), summing to 64 s.", "Our DFT code, r²SCAN relaxation, 3 runs (2 atoms, 4 steps): from 9 s (3,456 k-points) to 23 s (1,458 k-points, spin-polarised) on 4 vCPUs (AMD EPYC), summing to 48 s.", "Our DFT code, r²SCAN single point with band energies (2 atoms, 686 k-points, bands at 140 k-points): 2 s on 4 vCPUs (AMD EPYC)."]}}